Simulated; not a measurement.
{"property": "adsorption energy", "adsorbate": "Cl2", "adsorbate_name": "chlorine", "adsorbate_formula": "Cl2", "surface": "bare hexagonal La₂O₃(0001)", "series": ["Adsorption of Cl2 on bare oxides, changing the oxide"], "definition": "The energy of the slab with one adsorbate, less those of the relaxed clean slab and the free adsorbate, so that a negative one means binding. It has no zero-point, thermal or spin–orbit term.", "method": "Plane-wave PAW DFT, with a dipole correction and Gaussian smearing of 0.01 eV, extrapolated to none. r²SCAN+rVV10 relaxed the slabs at a cutoff of 570 eV with the Γ point. rev-vdW-DF2, RPBE-D3, HSE06-D3 and ωB97M-V are self-consistent single points on those structures, at 510 eV (570 for ωB97M-V). D3 is the dftd3 library's, with zero damping for RPBE and Becke–Johnson damping for HSE06. The free adsorbate is in a box, at Γ. The DFT code's cutoffs are the middle of a smooth edge, and its single points have its search for lower electronic states. The slab's runs have no spin, and that with the adsorbate was tested for a magnetic state.", "slab": "The slab was cut from the bulk crystal, with 2 layers of five planes, of which the lowest is held. Its back is bare and relaxed. Its cell has 54 O and 36 La, and one adsorbate on one side, which is 0.83 per nm².", "search": "The learned potential PET-MAD with D3 proposed poses from 80 starts and 24 further moves. DFT took a few steps in 8 trials, and went on to relax 4. The search was for the whole molecule, and didn't look for its reactions, whose products may lie much lower. Starts were put in contact, so a barrier may lie between the gas and a structure here.", "known_errors": "Against 25 measured energies of small molecules on bare MgO, TiO₂ and ZnO, r²SCAN+rVV10 passed our check. It missed them by 0.12 eV on average (20% of their mean), always binding too strongly, and changes between like cases by 0.08 eV (23%). The other methods' errors in the energies were 9% in rev-vdW-DF2, 17% in RPBE-D3, 24% in HSE06-D3 and 19% in ωB97M-V. None of those adsorbates had Cl, so this case counts as unchecked. In 76 adsorptions of molecules on silicon and, less often, its oxide and nitride, mostly weak ones, the mean differences from our values corrected to CCSD(T) were 8% (0.05 eV) for r²SCAN+rVV10, 10% for rev-vdW-DF2, 12% for ωB97M-V, 15% for RPBE-D3 and 17% for HSE06-D3. In 70 random cases, two searches that were at least as thorough as this one differed by over 0.05 eV in five (by up to 1.2 eV, or about 50%), and in a sixth only one of them found a minimum with the molecule whole. So a lower structure is missed in a few per cent or more. In 25 cases, 1.3 to 2 times the area moved the energy by 0.02 eV on average (1%), and 0.19 at most. In 27 cases on nine crystalline faces, a slab half as thick again moved it by 0.01 eV on average (1%) and 0.08 at most, but on rutile TiO₂(110) the thickness moved it by up to 0.3 eV (12%).", "doubts": ["Some of these results are doubtful; see the notes after them."], "adsorption_energy_eV": {"r²SCAN+rVV10": -1.23, "rev-vdW-DF2": -1.04, "RPBE-D3": -0.74, "HSE06-D3": -1.18, "ωB97M-V": -0.78}, "agreement": "The 5 functionals agree on the sign. They span 0.49 eV, or 40% of r²SCAN+rVV10's value.", "in_r²SCAN+rVV10": {"geometry": {"about": "A bond here is a distance within 0.4 Å of the sum of two covalent radii, or 0.3 Å with H.", "binding": "1 of its Cl is bonded to 1 La of the surface; 1 of its Cl is bonded to 2 La and 1 O of the surface.", "bonds_to_the_surface": {"adsorbate Cl to surface La (which had bonds to 6 O)": {"ang": [2.91, 2.95, 2.96], "bond_index_ICOBI": [0.47, 0.24, 0.24]}, "adsorbate Cl to surface O (which had bonds to 3 La)": {"ang": [1.83], "bond_index_ICOBI": [0.66]}}, "height_of_its_lowest_Cl_over_the_outermost_O_ang": 1.44, "its_most_changed_bonds_free_and_adsorbed_ang": {"Cl–Cl": [[1.99, 2.513]]}, "largest_move_in_the_slab_but_for_H_ang": {"O": 0.39}, "shortest_distance_to_its_periodic_images_ang": 9.9}, "parts_of_the_energy_eV": {"straining_the_slab": 1.22, "straining_the_adsorbate": 1.3, "joining_the_two_in_those_shapes": -3.75}, "rVV10's_term_within_the_whole_eV": -0.24, "bader_charges_e": {"net_on_the_adsorbate's_atoms": -0.54, "at_its_closest_bonds_before_and_after": {"surface La (which had bonds to 6 O)": [2.09, 2.1], "adsorbate Cl": [0.0, -0.56], "surface O (which had bonds to 3 La)": [-1.38, -1.01]}}, "dipole_of_the_free_adsorbate_debye": 0.0, "shift_of_the_vacuum_level_on_adsorption_eV": 0.82, "vibrations": {"about": "Harmonic and unscaled. The slab is fixed but for atoms bonded to the adsorbate (unless 6.5 or more times as heavy as their partner), so some modes are partly the slab's. The zero-point change is with all of it fixed. The adsorbed list has only modes with over 12% of their kinetic energy on the adsorbate, so it may lack the Cl–O stretching against the surface, in which mostly the slab's lighter atom moves. Modes against the surface are rough, and those under 100 cm⁻¹ aren't listed.", "free_per_cm": [554], "adsorbed_per_cm": [502, 288, 285, 259, 197, 196, 182, 156, 142, 132, 103, 100], "change_of_zero_point_energy_on_adsorption_eV": 0.03}, "other_relaxed_structures": [{"binding": "It is split into 2 × Cl (bonded to the surface's La). Within the adsorbate 1 Cl–Cl bond opened. Within the slab 3 La–O bonds formed.", "energy_from_the_same_zero_eV": -1.24}], "structure": {"about": "In Å, from the slab's nearest atom, with z along the outward normal.", "cell_ang": [[11.786, 0.0, 0.0], [-5.893, 10.207, 0.0], [0.0, 0.0, 27.0]], "adsorbate": ["Cl -3.29 1.94 2.03", "Cl -1.30 0.77 1.03"], "nearest_atoms_of_the_slab": ["O 0.00 0.00 0.00", "La -3.95 2.28 -0.78", "La 0.00 2.37 -1.07", "La -2.06 -1.18 -1.06", "O -4.04 -0.04 -0.71", "O -1.99 3.51 -0.76", "O -1.83 1.04 -2.47", "O -5.94 3.43 -0.36", "La 1.95 -1.13 -0.96", "O 1.93 3.43 -0.39"]}}, "orbital_levels_from_the_vacuum_eV": {"about": "A thin slab's edges differ from a thick crystal's, and may be those of either face. An empty level within 1.2 eV of the vacuum is left out.", "r²SCAN+rVV10": {"clean_slab_over_the_whole_zone": {"highest_filled": -5.74, "lowest_empty": -1.34}, "free_adsorbate": {"highest_filled": -7.58, "lowest_empty": -4.12}, "clean_slab_on_the_mesh": {"highest_filled": -5.81, "lowest_empty": -1.34}, "with_the_adsorbate_on_the_mesh": {"highest_filled": -6.55, "lowest_empty": -3.44, "shares_of_those_on_the_adsorbate": [0.0, 0.61]}}, "HSE06": {"clean_slab_over_the_whole_zone": {"highest_filled": -6.36}, "free_adsorbate": {"highest_filled": -8.32, "lowest_empty": -3.57}, "clean_slab_on_the_mesh": {"highest_filled": -6.44}, "with_the_adsorbate_on_the_mesh": {"highest_filled": -7.22, "lowest_empty": -2.98, "shares_of_those_on_the_adsorbate": [0.01, 0.61]}}}, "notes_on_the_results": {"doubts": ["It counts as whole, but has 1 Cl–Cl bond stretched by over 18%, and so has gone part of the way to a reaction."]}, "runs_below": "They are those on the slab with its adsorbate, and any that ran out of memory. The references' had like inputs, and are left out with their warnings. The first steps were stopped after six on purpose, which the DFT code can call a failure.", "run_times": ["search for poses with the learned potential PET-MAD-S 1.6.0 and D3 (92 atoms): 599 s on 16 vCPUs (AMD EPYC).", "r²SCAN+rVV10 first steps from several poses in the DFT code, 2 runs (92 atoms): 586 to 678 s each on 8 vCPUs (Intel Xeon).", "r²SCAN+rVV10 relaxation, 5 runs (92 atoms): 94 to 200 s each on 8 vCPUs (AMD EPYC, Intel Xeon).", "r²SCAN+rVV10 forces at displaced structures, for vibrations, in the DFT code (92 atoms): 820 s on 8 vCPUs (AMD EPYC).", "r²SCAN+rVV10 single point, 3 runs (92 atoms): 511 to 1,003 s each on 8 vCPUs (AMD EPYC, Intel Xeon).", "rev-vdW-DF2 and RPBE single points (92 atoms): 100 s on 8 vCPUs (Intel Xeon).", "HSE06 single point (92 atoms): 581 s on 8 vCPUs (Intel Xeon).", "ωB97M-V single point (92 atoms): 2,894 s on 8 vCPUs (Intel Xeon)."]}